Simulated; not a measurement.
{"formula": "BaSrSn", "space_group": "Pnma", "property": "orbital make-up of the electronic states", "method": {"name": "r²SCAN, with Löwdin's projections of the states", "program": "our DFT code", "known_error": "In our tests on 61 crystals, our DFT code and VASP agreed within 0.05 eV on a centre and 1 point on a share nine times in ten, but another choice of orbitals often changes a share by 10 to 60% of itself, and typically moves a centre by 0.1 eV, or by 0.3 for an early metal's d and 0.7 for a metal's p."}, "notes": ["Our DFT code projects the states on free atoms' orbitals, made orthogonal by Löwdin's method, and our own script averages over energy, so counts and shares are approximate.", "A shell's centre is the mean energy of the middle 80% of its filled states, over all its element's atoms, and its marks are the means around their 10% and 90% points. Its count includes its share of the bonds, so a formally empty shell has one too.", "Energies are from the valence-band top, and states are counted down to −17 eV. A shell may have gaps between its marks, so its centre is a mean and needn't be a level. Weight in a distant band can pull a mark far out, and the centre too.", "The shares of the highest filled and the lowest empty state are means over any states that are degenerate with them. Those within 0.3 eV can differ, since a flatter band nearby can outweigh that state.", "The rest of the states lies in shells that aren't named, such as most elements' outer s, or in no orbital, as between the atoms. Most metals' empty p shells aren't projected on, so their neighbours' counts and shares take in part of that weight.", "The empty d shells of Ba and Sr are projected on for the shares, and not for the counts.", "The d shells of Ba and Sr are wide enough to take in part of the neighbours' states, so their weight in the filled states can be too high.", "These states are calculated without spin–orbit coupling, which would split Ba 5p and Sn 5p."], "caution": "The crystal's structure or ground state is in some doubt; see the notes after the results.", "values": {"filled_shells": {"Ba 5p": {"electrons_per_atom": 6.0, "centre_eV": -14.2, "lower_mark_eV": -14.3, "upper_mark_eV": -14.1}, "Sn 5s": {"electrons_per_atom": 1.7, "centre_eV": -6.33, "lower_mark_eV": -6.6, "upper_mark_eV": -5.8}, "Sn 5p": {"electrons_per_atom": 4.5, "centre_eV": -0.89, "lower_mark_eV": -1.8, "upper_mark_eV": -0.4}}, "shares_within_0.3_eV_of_the_valence_band_top_percent": {"Sn 5p": 69, "Sr 4d": 15, "Ba 5d": 11, "the rest": 5}, "shares_within_0.3_eV_of_the_conduction_band_bottom_percent": {"Ba 5d": 57, "Sr 4d": 24, "Sn 5p": 9, "Sn 5s": 1, "the rest": 10}, "shares_of_the_highest_filled_state_percent": {"Sn 5p": 90, "Sr 4d": 5, "the rest": 5}, "shares_of_the_lowest_empty_state_percent": {"Ba 5d": 60, "Sr 4d": 24, "Sn 5p": 2, "Sn 5s": 1, "the rest": 13}}, "structure": {"cell": {"a": 8.955, "b": 5.484, "c": 10.153}, "sites": [["Ba", "4c", 0.0228, 0.25, 0.1797], ["Sr", "4c", 0.1474, 0.25, 0.5754], ["Sn", "4c", 0.2643, 0.25, 0.8944]], "relaxed_in": "r²SCAN", "starting_structure": "a calculated one from the Alexandria database"}, "ground_state": {"method": "r²SCAN", "program": "our DFT code", "energy_above_hull_meV_per_atom": 0, "magnetic_order": "none"}, "notes_on_the_results": {"notes": ["The highest energy at which Ba 5p holds most of the states is −14.07 eV, and the next band begins 7.15 eV above that.", "The remaining notes are on the crystal's structure and ground state.", "In r²SCAN, a gap as narrow as this crystal's is often half the real one, or less."]}, "run_times": {"this_property": ["Our DFT code, r²SCAN single point with density of states, 2 runs (12 atoms, 72 k-points, 420-point k-mesh for the density of states): 42 to 79 s each on 16 vCPUs.", "Of these, the runs added for the analysis of the shells (methods run: r²SCAN) used 11 vCPU-minutes.", "Of these, the runs added for the analysis of the band edges (methods run: r²SCAN) used 21 vCPU-minutes.", "A calculation may also rest on runs that weren't added for it."]}}